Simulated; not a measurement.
{"formula": "NbTcO4", "space_group": "I4_1md", "property": "refractive index and optical absorption", "method": {"name": "r²SCAN by independent particles, moved to HSE06's gap, without excitons, local fields, phonons or spin–orbit coupling", "program": "dft", "known_error": "We have no test on magnets, and in our tests on 54 other crystals with direct gaps over 1.2 eV, it missed the refractive index measured below the gap by 3% on average."}, "notes": ["In a magnet one shift for all transitions is crude, and those within an ion's own shell, which colour many such crystals, are missing.", "The onsets share the error of HSE06's gap. In our one test on a magnet of a 4d or 5d metal HSE06's gap was about 2 eV wider than the measured one, and in 44 magnetic insulators of 3d metals it missed by 0.7 eV on average.", "Coordinates of k are in the reciprocal axes of the conventional cell.", "The remaining notes are on the crystal's structure and ground state.", "r²SCAN can choose the wrong magnetic order, or give one to a crystal that really has none."], "caution": "Some of these results are doubtful; see the notes after them.", "values": {"refractive_index_at_long_wavelengths": 2.97, "electronic_permittivity": 8.82, "refractive_index_at_589_nm": 3.84, "refractive_index_at_589_nm_by_polarisation": {"across c": 3.96, "along c": 3.6}, "birefringence_at_long_wavelengths": 0.19, "birefringence_at_589_nm": 0.358, "abbe_number": null, "onset_of_direct_absorption_at_1_per_μm_eV": 2.06, "onset_above_band_gap_eV": 0.16, "onset_of_direct_absorption_at_10_per_μm_eV": 2.23, "direct_absorption_at_589_nm_per_μm": 3.7, "efficiency_of_an_ideal_solar_cell_0.5_μm_thick_by_direct_absorption_percent": 19.4}, "structure": {"cell": {"a": 6.864, "c": 5.757}, "sites": [["Nb", "4a", 0, 0, 0], ["Tc", "4a", 0, 0, 0.466], ["O", "8b", 0, 0.285, 0.4746], ["O", "8b", 0, 0.2972, 0.9822]], "relaxed_in": "r²SCAN", "starting_structure": "a calculated one from the Alexandria database"}, "ground_state": {"method": "r²SCAN", "program": "dft", "energy_above_hull_meV_per_atom": 8, "magnetic_order": "antiferromagnetic"}, "notes_on_the_results": {"notes": ["Every transition is moved up by 0.97 eV, which makes the least direct gap 2.05 eV, as in HSE06. The band gap in HSE06 is 1.90 eV, and without phonons nothing is absorbed between the two.", "The transition across r²SCAN's least direct gap, at the zone-boundary point k = (0.5, 0, 0.5), is weak: its Kane energy 2|p|²/m is 0.14 eV, as a mean over polarisations (0.21 across c and 0.00 along c). No transition at that point up to 3.0 eV higher has a mean Kane energy of 1 eV.", "Some polarisation reaches 1 per μm at 2.05 eV, and at 2.22 eV all of them do, a spread of 0.17 eV. By axis, it is first reached at 2.05 eV across c and 2.22 eV along c.", "Up to 9 eV, the mean ε₂, smoothed by 0.1 eV, has peaks of 9.0 at 2.9 eV, 8.9 at 3.7 eV and 6.8 at 5.0 eV.", "Light of 589 nm lies above the direct gap, so the index there is the real part of a complex one, which we haven't tested and which can change fast with the wavelength. The mean index rises by 0.0685 from 656 to 486 nm, for an Abbe number of 41.6, which doesn't count, since the crystal absorbs at or near those wavelengths.", "Sunlight (AM1.5G) offers 17.0 mA/cm² above the band gap of 1.90 eV, of which a film 500 nm thick on a mirror, with no reflection at its front, absorbs 13.2 by direct transitions. With only the radiative loss of a perfect absorber with that gap, a film's efficiency would be 19.4%.", "The remaining notes are on the crystal's structure and ground state.", "Without a U, the gap in r²SCAN of a compound with moments on an open d shell can be several times too narrow."]}, "run_times": {"this_property": ["HSE06 single point with band energies (12 atoms, 45 k-points, bands at 6 k-points, spin-polarised): 30 s on 16 vCPUs (Intel Xeon).", "r²SCAN single point with independent-particle optics (12 atoms, 7×7×7 k-mesh, 104 bands, k·p interpolation between the k-points, spin-polarised): 30 s on 16 vCPUs (AMD EPYC).", "r²SCAN single point with independent-particle optics (12 atoms, 7×7×7 k-mesh, 1 k-point for the optics, 36 empty bands, spin-polarised): 29 s on 16 vCPUs (AMD EPYC).", "Together these used 24 vCPU-minutes."]}}